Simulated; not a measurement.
{"formula": "NaLiPdF5", "space_group": "C2/c", "property": "electric field gradients and quadrupole couplings", "method": {"name": "r²SCAN", "program": "dft", "known_error": "In our tests on 74 crystals, none a known magnet or with a U, 83 quadrupole couplings lay typically 10% from the measured ones, but small ones can be far off, and in four salts with nearly degenerate d orbitals Fe's Mössbauer splittings were mostly 1.6 to 3 times too large."}, "notes": ["The gradients are for atoms at rest. Vzz is the tensor's principal value of largest size. A coupling is the size of eQVzz/h, for the isotope's tabulated quadrupole moment Q (Stone, IAEA, INDC(NDS)-0833, 2021). A site's number counts its element's sites in the structure's order.", "The gradients are those of the magnetic state, whose order, uneven filling of the orbitals or slight distortion can give a site a gradient or an asymmetry that the structure's symmetry forbids. Where it makes a site's atoms differ, the largest is given. An NQR line leaves out the hyperfine field of that order, which would split it.", "The remaining notes are on the crystal's structure and ground state.", "r²SCAN can choose the wrong magnetic order, or give one to a crystal that really has none."], "caution": "The crystal's structure or ground state is in some doubt; see the notes after the results.", "structure": {"cell": {"a": 6.685, "b": 8.991, "c": 7.776, "beta": 114.07}, "sites": [["Na", "4e", 0, 0.0903, 0.25], ["Li", "4e", 0, 0.4447, 0.25], ["Pd", "4c", 0.25, 0.25, 0], ["F", "4e", 0, 0.8395, 0.25], ["F", "8f", 0.0182, 0.3075, 0.0788], ["F", "8f", 0.2528, 0.0562, 0.1195]], "relaxed_in": "r²SCAN", "starting_structure": "a calculated one from the Alexandria database"}, "values": {"sites": {"Na": {"Vzz_1e21_V_per_m2": 1.79, "asymmetry": 0.06, "Vzz_axis": "at 90° to its shortest bond (to F)", "isotope": "23Na", "quadrupole_coupling_size_MHz": 4.5, "highest_NQR_line_MHz": 2.25}, "Li": {"Vzz_1e21_V_per_m2": 0.06, "asymmetry": 0.24, "isotope": "7Li", "quadrupole_coupling_size_MHz": 0.058, "highest_NQR_line_MHz": 0.029}, "Pd": {"Vzz_1e21_V_per_m2": null}, "F1": {"Vzz_1e21_V_per_m2": 15.3, "asymmetry": 0.32}, "F2": {"Vzz_1e21_V_per_m2": 16.8, "asymmetry": 0.07}, "F3": {"Vzz_1e21_V_per_m2": 15.6, "asymmetry": 0.06}}}, "ground_state": {"method": "r²SCAN", "program": "dft", "energy_above_hull_meV_per_atom": 28, "magnetic_order": "antiferromagnetic"}, "notes_on_the_results": {"notes": ["In 10²¹ V/m², Vzz comes out as −18.8 (asymmetry 0.10) at Pd. That isn't given as a value, since it's what is left of large parts that cancel, on which our codes have disagreed.", "The remaining notes are on the crystal's structure and ground state.", "Without a U, the gap in r²SCAN of a compound with moments on an open d shell can be several times too narrow."]}, "run_times": {"this_property": ["r²SCAN single point with electric field gradients (32 atoms, 90 k-points, spin-polarised): 14 s on 16 vCPUs (AMD EPYC)."]}}